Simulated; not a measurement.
{"formula": "YAuSn", "space_group": "P6_3mc", "property": "relaxed structure and formation energy", "method": {"name": "r²SCAN", "program": "our DFT code", "known_error": "On alloys and other crystals with few anions or none in our tests, it missed measured formation enthalpies by 0.05 eV per atom and volumes by 1.5% on average."}, "notes": ["A learned potential took the relaxation's first steps, and DFT finished it. No distortion of lower symmetry was looked for, except any that an order of spins or orbitals brings, so the crystal may be unstable against one.", "The values with spin–orbit coupling rest on a further run, with no atom moved. All the others leave it out. In our tests on six compounds, our DFT code and VASP differed by 0.01 eV per atom on average in the coupling's effect on the formation energy.", "The hull is built from a list of measured and predicted phases of these elements, in the same method. Most of those were relaxed by a learned potential and then loosely by DFT, which in a few left the potential's cell as it was.", "In our tests the cohesive energies of 22 transition metals missed by 0.4 eV per atom on average, and a compound carries its elements' errors in proportion.", "The states at the Fermi level are averaged over about 0.1 eV.", "The formation energy is relative to hcp Y (ferromagnetic in r²SCAN, unlike the real metal; the moments lower it by about 40 meV per atom), fcc Au and grey Sn.", "A real form can lie above another if it is made at high pressure or temperature. DFT can also misrank two forms, as r²SCAN puts rutile above anatase, and hcp Co above bcc.", "r²SCAN puts grey tin, the reference for Sn, about 0.1 eV per atom too far below white tin, the metal (against the real difference in Mehl et al., arXiv:2010.07168). So a metal's formation energy can be about 0.1 eV too high for each Sn atom, as our fit to measured intermetallics also finds, with a wide scatter. That changes its energy above the hull only where elemental Sn is a competing phase."], "structure": {"cell": {"a": 4.669, "c": 7.481}, "sites": [["Y", "2a", 0, 0, 0], ["Au", "2b", "1/3", "2/3", 0.1711], ["Sn", "2b", "1/3", "2/3", 0.775]], "relaxed_in": "r²SCAN", "before_relaxation": {"source": "a measured one from the Crystallography Open Database", "space_group": "P6_3mc", "cell": {"a": 4.635, "c": 7.373}, "sites": [["Y", "2a", 0, 0, 0], ["Au", "2b", "1/3", "2/3", 0.1798], ["Sn", "2b", "1/3", "2/3", 0.7773]]}}, "values": {"formation_energy_eV_per_atom": -0.912, "energy_above_hull_meV_per_atom": 51, "cohesive_energy_eV_per_atom": 4.51, "band_gap_eV": 0.0, "states_at_fermi_level_per_eV_per_atom": 0.12, "unenhanced_sommerfeld_coefficient_mJ_per_K2_per_mol_of_atoms": 0.28, "density_g_per_cm3": 9.51, "volume_Å3_per_atom": 23.54, "magnetic_order": "none", "formation_energy_with_spin_orbit_eV_per_atom": -0.932, "band_gap_with_spin_orbit_eV": 0.0, "states_at_fermi_level_with_spin_orbit_per_eV_per_atom": 0.12, "dimensions_of_bonding": 3, "is_polar": true, "nearest_neighbours_Å": {"Au–Sn": 2.81, "Y–Au": 2.98}, "neighbours": {"Y": "6 Au (3 at 2.98 and 3 at 3.65 Å), 6 Sn (3 at 3.18 and 3 at 3.39 Å) and 2 Y at 3.74 Å", "Au": "4 Sn (3 at 2.81 and 1 at 2.96 Å) and 6 Y (3 at 2.98 and 3 at 3.65 Å)", "Sn": "4 Au (3 at 2.81 and 1 at 2.96 Å) and 6 Y (3 at 3.18 and 3 at 3.39 Å)"}, "lowest_mixture_of_other_formulas": [{"formula": "Y3Au4Sn4", "space_group": "Immm", "share_of_atoms": 0.458, "formation_energy_eV_per_atom": -0.705, "structure_is_by_analogy": true}, {"formula": "Y2Au2Sn", "space_group": "P4_2/mnm", "share_of_atoms": 0.417, "formation_energy_eV_per_atom": -0.921, "structure_is_from": "the Materials Project"}, {"formula": "YSn2", "space_group": "Cmcm", "share_of_atoms": 0.125, "formation_energy_eV_per_atom": -0.639, "structure_is_from": "the Materials Project"}], "energy_above_that_mixture_meV_per_atom": -126}, "measured": ["Measured at an unlisted temperature: a = 4.635 Å and c = 7.373 Å (Sebastian et al., Solid State Sciences, 2006; COD 1510305). The relaxed volume is 3.0% larger. In the measured cell, the relaxed fractional coordinates put every atom within 0.04 Å of its measured place.", "Measured: volume 22.87 Å³/atom (diffraction)."], "notes_on_the_results": {"notes": ["The crystal lies 51 meV per atom above another structure of this formula, one built by analogy with a form of HoAuSn, in space group F-43m. That structure has a formation energy of −0.963 eV per atom and 25.1 Å³ per atom, and is listed with 3 atoms in its primitive cell. On its own mesh of k-points, that structure's gap is 0.1 eV in r²SCAN (a full calculation, which looks between those k-points, may find it up to 1 eV narrower, or closed).", "The relaxed crystal is itself among the listed phases, one from the Materials Project, and the Materials Project or the COD lists a sample in its space group.", "No lower state came from starting with parallel spins.", "It has no gap, as the valence and conduction bands overlap, by at least 0.68 eV.", "With spin–orbit coupling it has no gap, as the valence and conduction bands overlap by at least 0.64 eV. Without it there is none, as they overlap by at least 0.68 eV. The two overlaps come from different k-points, so a change in them needn't all be the coupling's."]}, "run_times": {"relaxation_and_ground_state": ["Our DFT code, r²SCAN single point, 5 runs (6 atoms): from 4 s (320 k-points, light settings) to 30 s (75 k-points, spin-polarised) on 4 vCPUs, summing to 89 s.", "Our DFT code, r²SCAN relaxation (6 atoms, 320 k-points, 5 steps): 48 s on 4 vCPUs (Intel Xeon).", "Our DFT code, r²SCAN single point with band energies, 3 runs (6 atoms, 486 k-points): from 9 s (bands at 16 k-points) to 63 s (bands at 138 k-points) on 4 vCPUs, summing to 84 s.", "Our DFT code, r²SCAN single point with band energies (6 atoms, 486 k-points, bands at 425 k-points): 12 s on 16 vCPUs (AMD EPYC).", "Our DFT code, r²SCAN single point with density of states (6 atoms, 144 k-points, 1,152-point k-mesh for the density of states): 16 s on 4 vCPUs (Intel Xeon).", "Our DFT code, r²SCAN+SOC single point with density of states (6 atoms, 144 k-points, 1,152-point k-mesh for the density of states): 18 s on 16 vCPUs (AMD EPYC).", "Our DFT code, r²SCAN+SOC single point with band energies (6 atoms, 144 k-points, bands at 9 k-points): 47 s on 4 vCPUs (Intel Xeon).", "Together these used 27 vCPU-minutes."]}}